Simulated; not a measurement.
{"formula": "Cs2TcCl4F2", "space_group": "C2/m", "property": "relaxed structure and formation energy", "method": {"name": "r²SCAN+rVV10", "program": "dft"}, "notes": ["A learned potential took the relaxation's first steps, and DFT finished it. No distortion of lower symmetry was looked for, except any that an order of spins or orbitals brings, so the crystal may be unstable against one.", "The hull is built from a list of measured and predicted phases of these elements, in the same method. Most of those were relaxed by a learned potential and then loosely by DFT, which in a few left the potential's cell as it was.", "In our tests the cohesive energies of 22 transition metals missed by 0.4 eV per atom on average, and a compound carries its elements' errors in proportion.", "The density takes Tc's mass number as 98.", "The formation energy is relative to bcc Cs, hcp Tc, Cl₂ molecules and F₂ molecules.", "Our list of phases has no other structure of this formula, so none was compared.", "Technetium has no stable isotope, so this crystal is radioactive.", "Its gap is called direct or indirect in the zone of the magnetic cell, which is twice as large as the crystal's primitive cell and folds its bands.", "Without a U, the gap in r²SCAN+rVV10 of a compound with moments on an open d shell can be several times too narrow.", "r²SCAN+rVV10 can choose the wrong magnetic order, or give one to a crystal that really has none."], "values": {"formation_energy_eV_per_atom": -2.125, "energy_above_hull_meV_per_atom": 46, "cohesive_energy_eV_per_atom": 3.82, "band_gap_eV": 2.01, "gap_is_direct": true, "least_direct_gap_eV": 2.01, "density_g_per_cm3": 3.87, "volume_Å3_per_atom": 25.9, "magnetic_order": "antiferromagnetic", "kind_of_order_is_decided_in_this_method": true, "net_moment_μB_per_formula_unit": 0.0, "dimensions_of_bonding": 3, "is_polar": false, "nearest_neighbours_Å": {"Tc–F": 1.94, "Tc–Cl": 2.37, "Cs–F": 2.98}, "neighbours": {"Cs": "3 F (1 at 2.98 and 2 at 3.52 Å) and 8 Cl at 3.50 to 3.59 Å", "Tc": "2 F at 1.94 Å (180° apart) and 4 Cl at 2.37 Å [TcF₂Cl₄ octahedron]", "Cl": "1 Tc at 2.37 Å and 4 Cs at 3.50 to 3.59 Å", "F": "1 Tc at 1.94 Å and 3 Cs (1 at 2.98 and 2 at 3.52 Å)"}, "lowest_mixture_of_other_formulas": [{"formula": "Cs2TcCl6", "space_group": "Fm-3m", "share_of_atoms": 0.667, "formation_energy_eV_per_atom": -1.794, "structure_is_from": "the Materials Project"}, {"formula": "Cs2TcF6", "space_group": "P-3m1", "share_of_atoms": 0.333, "formation_energy_eV_per_atom": -2.925, "structure_is_from": "the Materials Project"}], "energy_above_that_mixture_meV_per_atom": 46}, "structure": {"cell": {"a": 11.749, "b": 6.954, "c": 5.814, "beta": 101.04}, "sites": [["Cs", "4i", 0.3282, 0, 0.6677], ["Tc", "2a", 0, 0, 0], ["Cl", "8j", 0.0898, 0.2409, 0.8094], ["F", "4i", 0.1337, 0, 0.2543]], "relaxed_in": "r²SCAN+rVV10", "before_relaxation": {"source": "a calculated one from the Alexandria database", "space_group": "C2/m", "cell": {"a": 12.032, "b": 7.263, "c": 6.089, "beta": 102.55}, "sites": [["Cs", "4i", 0.325, 0, 0.6799], ["Tc", "2a", 0, 0, 0], ["Cl", "8j", 0.0854, 0.2332, 0.8161], ["F", "4i", 0.1357, 0, 0.2492]]}}, "notes_on_the_results": {"on_the_method": {"known_error": "On compounds with a large volume per atom in our tests, it missed measured formation enthalpies by 0.06 eV per atom and volumes by 1.7% on average. Its competing phases and elements may have used any of our builds. Put on one zero, their energies agreed within 0.13 meV per atom in nine of ten, but about one magnetic run in fifty ended in another state."}}, "run_times": {"relaxation_and_ground_state": ["The learned potential PET-MAD, first guess at the structure, which DFT may not use (9 atoms): 22 s on 4 vCPUs (AMD EPYC).", "r²SCAN+rVV10 single point, 9 runs: from 8 s (9 atoms, 30 k-points, light settings) to 19 s (18 atoms, 18 k-points, spin-polarised, light settings) on 4 vCPUs (Intel Xeon), summing to 2.1 min.", "r²SCAN+rVV10 single point, 5 runs (spin-polarised): from 8 s (18 atoms, 18 k-points, light settings) to 25 s (18 atoms, 96 k-points) on 16 vCPUs (Intel Xeon), summing to 79 s.", "r²SCAN+rVV10 relaxation (9 atoms, 48 k-points, spin-polarised, 5 steps): 15 s on 16 vCPUs (Intel Xeon).", "r²SCAN+rVV10 single point with band energies, 2 runs (18 atoms, 96 k-points, spin-polarised): 16 s (bands at 38 k-points) and 24 s (bands at 93 k-points) on 16 vCPUs (AMD EPYC).", "Together these used 46 vCPU-minutes."]}}